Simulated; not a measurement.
{"formula": "Sr2H3I", "space_group": "P-3m1", "property": "relaxed structure and formation energy", "method": {"name": "r²SCAN", "program": "dft", "known_error": "On compounds other than oxides and halides in our tests, it missed measured formation enthalpies by 0.06 eV per atom and volumes by 1.6% on average. Its competing phases and elements may have used one too. Put on one zero, their energies agreed within 0.13 meV per atom in nine of ten, but about one magnetic run in fifty ended in another state."}, "notes": ["A learned potential took the relaxation's first steps, and DFT finished it. No distortion of lower symmetry was looked for, except any that an order of spins or orbitals brings, so the crystal may be unstable against one.", "The values with spin–orbit coupling rest on a further run, with no atom moved. All the others leave it out.", "The hull is built from a list of measured and predicted phases of these elements, in the same method. Most of those were relaxed by a learned potential and then loosely by DFT, which in a few left the potential's cell as it was.", "The formation energy leaves out zero-point energy, which matters with so much hydrogen.", "A label such as H1 counts that element's sites, in the structure's order.", "Our list of phases has no other structure of this formula, so none was compared.", "The gap in r²SCAN is typically 20 to 30% too narrow, by our tests."], "values": {"formation_energy_eV_per_atom": -1.013, "energy_above_hull_meV_per_atom": 2, "cohesive_energy_eV_per_atom": 2.99, "band_gap_eV": 2.65, "gap_is_direct": false, "least_direct_gap_eV": 3.23, "density_g_per_cm3": 4.25, "volume_Å3_per_atom": 19.88, "magnetic_order": "none", "formation_energy_with_spin_orbit_eV_per_atom": -1.009, "band_gap_with_spin_orbit_eV": 2.65, "least_direct_gap_with_spin_orbit_eV": 3.22, "dimensions_of_bonding": 3, "is_polar": false, "nearest_neighbours_Å": {"Sr–H": 2.46, "H–H": 2.68, "Sr–I": 3.47}, "neighbours": {"Sr": "7 H (3 at 2.46, 1 at 2.47 and 3 at 2.80 Å) and 3 I at 3.47 Å", "H1": "6 H at 2.68 Å and 6 Sr at 2.80 Å", "H2": "4 Sr (3 at 2.46 and 1 at 2.47 Å)", "I": "6 Sr at 3.47 Å"}, "shortest_distances_of_other_pairs_Å": {"Sr–Sr": 3.67}, "lowest_mixture_of_other_formulas": [{"formula": "SrH2", "space_group": "Pnma", "share_of_atoms": 0.5, "formation_energy_eV_per_atom": -0.661, "structure_is_from": "the Materials Project"}, {"formula": "SrHI", "space_group": "P4/nmm", "share_of_atoms": 0.5, "formation_energy_eV_per_atom": -1.369, "structure_is_from": "the Materials Project"}], "energy_above_that_mixture_meV_per_atom": 2}, "structure": {"cell": {"a": 4.237, "c": 7.672}, "sites": [["Sr", "2d", "1/3", "2/3", 0.1785], ["H", "1a", 0, 0, 0], ["H", "2d", "1/3", "2/3", 0.8568], ["I", "1b", 0, 0, 0.5]], "relaxed_in": "r²SCAN", "before_relaxation": {"source": "a calculated one from the Materials Project", "space_group": "P-3m1", "cell": {"a": 4.243, "c": 7.683}, "sites": [["Sr", "2d", "1/3", "2/3", 0.1787], ["H", "1a", 0, 0, 0], ["H", "2d", "1/3", "2/3", 0.8573], ["I", "1b", 0, 0, 0.5]]}}, "notes_on_the_results": {"notes": ["Through its 7 H and 3 I, Sr shares faces with 9 Sr, edges with 3 Sr, and corners with 6 Sr.", "The formation energy is relative to fcc Sr (ferromagnetic in r²SCAN, unlike the real metal; the moments lower that metal by about 8 meV per Sr atom), H₂ molecules and solid I₂.", "The relaxed crystal is itself among the listed phases, one from the Materials Project, and the Materials Project or the COD lists a sample in its space group.", "No moments survive from a start with parallel spins.", "The band gap is indirect, from A to a point near k = (0.17, 0.17, 0.5). The least direct gap lies at A. Here k is in the reciprocal axes of the conventional cell."]}, "run_times": {"relaxation_and_ground_state": ["r²SCAN single point, 2 runs (6 atoms): 3 s (108 k-points, spin-polarised) and 3 s (75 k-points) on 4 vCPUs (AMD EPYC).", "r²SCAN relaxation, 2 runs (6 atoms): 4 s (108 k-points, 7 steps) and 7 s (375 k-points, 2 steps) on 4 vCPUs (AMD EPYC).", "r²SCAN single point with band energies, 4 runs (6 atoms, 81 k-points): from 3 s to 5 s (both of those: bands at 15 k-points) on 4 vCPUs (AMD EPYC), summing to 18 s.", "r²SCAN+SOC single point with band energies (6 atoms, 75 k-points, bands at 9 k-points): 4 s on 4 vCPUs (AMD EPYC).", "Together these used 2.6 vCPU-minutes."]}}